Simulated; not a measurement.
{"formula": "BaMg2NiGa", "space_group": "P4/mmm", "property": "relaxed structure and formation energy", "method": {"name": "r²SCAN", "program": "dft", "known_error": "On magnetic metals in our tests, it missed measured formation enthalpies by 0.08 eV per atom and volumes by 2% on average. Its competing phases and elements may have used any of our builds. Put on one zero, their energies agreed within 0.13 meV per atom in nine of ten, but about one magnetic run in fifty ended in another state."}, "notes": ["A learned potential took the relaxation's first steps, and DFT finished it. No distortion of lower symmetry was looked for, except any that an order of spins or orbitals brings, so the crystal may be unstable against one.", "The hull is built from a list of measured and predicted phases of these elements, in the same method. Most of those were relaxed by a learned potential and then loosely by DFT, which in a few left the potential's cell as it was.", "In our tests the cohesive energies of 22 transition metals missed by 0.4 eV per atom on average, and a compound carries its elements' errors in proportion.", "The states at the Fermi level are averaged over about 0.1 eV.", "Our list of phases has no other structure of this formula, so none was compared.", "r²SCAN can give a metal moments that are too large, or that the real one lacks, and can choose the wrong order."], "structure": {"cell": {"a": 4.997, "c": 4.715}, "sites": [["Ba", "1a", 0, 0, 0], ["Mg", "2e", 0, 0.5, 0.5], ["Ni", "1d", 0.5, 0.5, 0.5], ["Ga", "1c", 0.5, 0.5, 0]], "relaxed_in": "r²SCAN", "before_relaxation": {"source": "a calculated one from the Alexandria database", "space_group": "P4/mmm", "cell": {"a": 5.022, "c": 4.762}, "sites": [["Ba", "1a", 0, 0, 0], ["Mg", "2e", 0, 0.5, 0.5], ["Ni", "1d", 0.5, 0.5, 0.5], ["Ga", "1c", 0.5, 0.5, 0]]}}, "values": {"formation_energy_eV_per_atom": -0.216, "energy_above_hull_meV_per_atom": 83, "cohesive_energy_eV_per_atom": 2.81, "band_gap_eV": 0.0, "states_at_fermi_level_per_eV_per_atom": 0.28, "unenhanced_sommerfeld_coefficient_mJ_per_K2_per_mol_of_atoms": 0.67, "density_g_per_cm3": 4.43, "volume_Å3_per_atom": 23.55, "magnetic_order": "ferromagnetic", "kind_of_order_is_decided_in_this_method": true, "net_moment_μB_per_formula_unit": 0.89, "dimensions_of_bonding": 3, "is_polar": false, "nearest_neighbours_Å": {"Ni–Ga": 2.36, "Mg–Ni": 2.5, "Ba–Mg": 3.44}, "neighbours": {"Ba": "8 Mg at 3.44 Å and 4 Ga at 3.53 Å [cuboctahedron]", "Mg": "2 Ni at 2.50 Å (180° apart), 4 Ba at 3.44 Å and 4 Ga at 3.44 Å", "Ni": "2 Ga at 2.36 Å and 4 Mg at 2.50 Å", "Ga": "2 Ni at 2.36 Å (180° apart), 8 Mg at 3.44 Å and 4 Ba at 3.53 Å"}, "shortest_distances_of_other_pairs_Å": {"Mg–Mg": 3.53}, "lowest_mixture_of_other_formulas": [{"formula": "BaMgGa", "space_group": "P4/nmm", "share_of_atoms": 0.4, "formation_energy_eV_per_atom": -0.372, "structure_is_from": "OQMD"}, {"formula": "Mg2Ni3Ga", "space_group": "R-3m", "share_of_atoms": 0.4, "formation_energy_eV_per_atom": -0.326, "structure_is_from": "OQMD"}, {"formula": "BaMg2", "space_group": "P6_3/mmc", "share_of_atoms": 0.2, "formation_energy_eV_per_atom": -0.097, "structure_is_from": "the Materials Project"}], "energy_above_that_mixture_meV_per_atom": 83}, "notes_on_the_results": {"notes": ["The formation energy is relative to bcc Ba, hcp Mg, ferromagnetic fcc Ni and α-Ga.", "Its electrons could fill whole bands, but these overlap the next by at least 1.17 eV."]}, "run_times": {"relaxation_and_ground_state": ["The learned potential PET-OMat, first guess at the structure, which DFT may not use (5 atoms): 13 s on 4 vCPUs (AMD EPYC).", "r²SCAN single point, 11 runs: from 5 s (5 atoms, 250 k-points, light settings) to 20 s (10 atoms, 144 k-points, spin-polarised, light settings) on 4 vCPUs, summing to 2.3 min.", "r²SCAN single point (20 atoms, 72 k-points, spin-polarised, light settings): 10 s on 16 vCPUs (AMD EPYC).", "r²SCAN relaxation, 2 runs (5 atoms, 4 steps): 13 s (686 k-points) and 24 s (320 k-points, spin-polarised) on 4 vCPUs.", "r²SCAN single point with band energies (5 atoms, 686 k-points, bands at 186 k-points, spin-polarised): 13 s on 16 vCPUs (AMD EPYC).", "Together these used 19 vCPU-minutes."]}}